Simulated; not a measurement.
{"formula": "VCrFe14", "space_group": "Cmmm", "property": "plasma frequency and Fermi velocity", "method": {"name": "r²SCAN", "program": "The DFT code and BoltzTraP2 26.3.1", "known_error": "In our tests on 28 metals, its plasma frequencies missed the measured ones by 13% in the median and were mostly too high, most of all in the magnets Fe and FeSn, at 1.7 and 2.6 times the measured."}, "notes": ["BoltzTraP2 interpolated the bands from 1281 irreducible k-points. The sums over the Fermi surface are at 300 K, without spin–orbit coupling. The plasma frequency is Drude's, unscreened. All electrons are taken to have one mean free path λ, which isn't calculated. Correlations that make electrons heavier are left out.", "These are the figures of the magnetic order that is given, and can change much with that order.", "The remaining notes are on the crystal's structure and ground state.", "r²SCAN puts the magnetic metals Cr, Fe and Co too low in energy beside many of their compounds, so one that has been made can seem unstable, most of all where that element is among its competing phases.", "r²SCAN can give a metal moments that are too large, or that the real one lacks, and can choose the wrong order."], "structure": {"cell": {"a": 5.846, "b": 8.044, "c": 8.034}, "sites": [["V", "2a", 0, 0, 0], ["Cr", "2b", 0.5, 0, 0], ["Fe", "2c", 0.5, 0, 0.5], ["Fe", "2d", 0, 0, 0.5], ["Fe", "4e", 0.25, 0.25, 0], ["Fe", "4f", 0.25, 0.25, 0.5], ["Fe", "8n", 0, 0.2507, 0.2503], ["Fe", "8o", 0.2484, 0, 0.2519]], "relaxed_in": "r²SCAN", "starting_structure": "a calculated one from the Alexandria database"}, "values": {"plasma_frequency_eV": 4.21, "rms_fermi_velocity_1e5_m_per_s": 4.34, "resistivity_times_mean_free_path_1e-16_ohm_m2": 13.5, "lowest_plasma_frequency_eV": 3.87, "highest_plasma_frequency_eV": 4.49, "resistivity_times_mean_free_path_along_best_axis_1e-16_ohm_m2": 12.1, "resistivity_times_mean_free_path_along_worst_axis_1e-16_ohm_m2": 15.9, "spin_polarisation_of_current_percent": 40}, "ground_state": {"method": "r²SCAN", "program": "dft", "energy_above_hull_meV_per_atom": 30, "magnetic_order": "ferrimagnetic"}, "notes_on_the_results": {"notes": ["The plasma frequency is 4.49 eV along b, 4.26 along a and 3.87 along c, with a root mean square of 4.21.", "The resistivity times λ is 12.1 × 10⁻¹⁶ Ω m² along b, 13.1 along a and 15.9 along c, with a harmonic mean of 13.5.", "The mean plasma frequency is 3.52 eV for the majority spin and 2.31 eV for the minority spin, which add in squares. In these sums the two spins have 0.20 and 0.23 states per eV and atom, with root-mean-square velocities of 5.29 and 3.27 × 10⁵ m/s. With one relaxation time, the current's spin polarisation is 40%, in favour of the majority spin."]}, "run_times": {"this_property": ["r²SCAN single point with band energies, 15 runs (16 atoms, 1,152 k-points, spin-polarised): from 60 s to 2.1 min (both of those: bands at 160 k-points) on 16 vCPUs (Intel Xeon), summing to 25 min.", "BoltzTraP2, band interpolation and Boltzmann transport, 4 runs (16 atoms, 25 bands): from 6 s (78 irreducible k-points) to 18 s (1,281 irreducible k-points) on 4 vCPUs (AMD EPYC), summing to 42 s.", "Together these used 6.7 vCPU-hours."]}}